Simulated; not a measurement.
{"formula": "YSi", "space_group": "Cmcm", "property": "formation and cohesive energy", "units": {"formation energy": "eV per atom", "cohesive energy": "eV per atom"}, "notes": ["These energies are for 0 K, without zero-point motion, and without spin–orbit coupling unless their method names it.", "The starting structure is a calculated one from the Materials Project, with 4 atoms in the primitive cell.", "A method without structure_from relaxed the crystal itself. Its time sums all of its runs on this crystal, with any search of magnetic orders. A method with structure_from starts from that ground state, whose runs its time leaves out, and so does one with relaxed_again_from, which then relaxes the crystal by its own method. Runs on elements and free atoms, which many crystals share, are mostly left out too. Machines differ, so like runs' times can differ severalfold. K-points are counted before symmetry."], "calculated": {"learned potentials": [{"method": "MACE-MPA-0 (a learned potential that was trained on PBE), at its own relaxed structure and not DFT's", "program": "UPET 0.3.1; MACE 0.3.16; ASE 3.30", "values": {"formation energy": -0.853}, "vCPU_hours": 0.5, "longest_run": "The learned potentials MACE-MPA-0, PET-MAD, PET-OMat and PET-OMATPES, relaxation in each (42 atoms): 48 s on 4 vCPUs (AMD EPYC)", "time_is_shared_with": ["PET-MAD", "PET-OMATPES", "PET-OMat"]}, {"method": "PET-MAD (a learned potential that was trained on r²SCAN), at its own relaxed structure and not DFT's", "program": "UPET 0.3.1; MACE 0.3.16; ASE 3.30", "values": {"formation energy": -0.915}, "vCPU_hours": 0.5, "longest_run": "The learned potentials MACE-MPA-0, PET-MAD, PET-OMat and PET-OMATPES, relaxation in each (42 atoms): 48 s on 4 vCPUs (AMD EPYC)", "time_is_shared_with": ["PET-OMATPES", "PET-OMat", "MACE-MPA-0"]}, {"method": "PET-OMat (a learned potential that was trained on PBE), at its own relaxed structure and not DFT's", "program": "UPET 0.3.1; MACE 0.3.16; ASE 3.30", "values": {"formation energy": -0.857}, "vCPU_hours": 0.5, "longest_run": "The learned potentials MACE-MPA-0, PET-MAD, PET-OMat and PET-OMATPES, relaxation in each (42 atoms): 48 s on 4 vCPUs (AMD EPYC)", "time_is_shared_with": ["PET-MAD", "PET-OMATPES", "MACE-MPA-0"]}, {"method": "PET-OMATPES (a learned potential that was trained on r²SCAN), at its own relaxed structure and not DFT's", "program": "UPET 0.3.1; MACE 0.3.16; ASE 3.30", "values": {"formation energy": -0.899}, "vCPU_hours": 0.5, "longest_run": "The learned potentials MACE-MPA-0, PET-MAD, PET-OMat and PET-OMATPES, relaxation in each (42 atoms): 48 s on 4 vCPUs (AMD EPYC)", "time_is_shared_with": ["PET-MAD", "PET-OMat", "MACE-MPA-0"]}], "the local density approximation": [{"method": "LDA", "program": "our DFT code", "notes": ["Its PAW files were made for PBE, and in tests two programs' LDA formation energies typically differed by 0.01 eV per atom, and by 0.02 in oxides."], "values": {"formation energy": -0.939}, "vCPU_hours": 0.063, "longest_run": "Our DFT code, LDA relaxation (4 atoms, 2,688 k-points, 4 steps): 8 s on 16 vCPUs (Intel Xeon)"}], "GGAs": [{"method": "BLYP", "program": "our DFT code", "values": {"formation energy": -0.725}, "vCPU_hours": 0.064, "longest_run": "Our DFT code, BLYP relaxation (4 atoms, 2,304 k-points, 5 steps): 8 s on 16 vCPUs (Intel Xeon)"}, {"method": "PBE", "program": "VASP 6.6.1", "values": {"formation energy": -0.863}}, {"method": "PBE", "program": "our DFT code", "values": {"formation energy": -0.862}, "vCPU_hours": 0.11, "longest_run": "Our DFT code, PBE single point (8 atoms, 256 k-points, spin-polarised, light settings): 8 s on 4 vCPUs (Intel Xeon)"}, {"method": "PBEsol", "program": "our DFT code", "values": {"formation energy": -0.93}, "vCPU_hours": 0.1, "longest_run": "Our DFT code, PBEsol relaxation (4 atoms, 2,600 k-points, 5 steps): 8 s on 16 vCPUs (AMD EPYC)"}, {"method": "PBEsol", "program": "VASP 6.6.1", "values": {"formation energy": -0.932}}, {"method": "revPBE", "program": "our DFT code", "values": {"formation energy": -0.839}, "vCPU_hours": 0.12, "longest_run": "Our DFT code, revPBE relaxation (4 atoms, 2,496 k-points, 5 steps): 9 s on 16 vCPUs (Intel Xeon)"}, {"method": "RPBE", "program": "our DFT code", "values": {"formation energy": -0.83}, "vCPU_hours": 0.15, "longest_run": "Our DFT code, RPBE relaxation (4 atoms, 2,304 k-points, 5 steps): 12 s on 16 vCPUs (Intel Xeon)"}], "GGAs with dispersion forces": [{"method": "BEEF-vdW", "program": "VASP 6.6.1", "values": {"formation energy": -0.84}}, {"method": "optB86b-vdW", "program": "VASP 6.6.1", "values": {"formation energy": -0.897}}, {"method": "PBE+D3", "program": "our DFT code", "values": {"formation energy": -0.934}, "vCPU_hours": 0.11, "longest_run": "Our DFT code, PBE+D3 single point with band energies (4 atoms, 576 k-points, bands at 415 k-points): 9 s on 4 vCPUs (AMD EPYC)"}, {"method": "rev-vdW-DF2", "program": "VASP 6.6.1", "values": {"formation energy": -0.887}}, {"method": "revPBE+D3", "program": "our DFT code", "values": {"formation energy": -0.967}, "vCPU_hours": 0.058, "longest_run": "Our DFT code, revPBE+D3 relaxation (4 atoms, 448 k-points, 6 steps): 6 s on 4 vCPUs (AMD EPYC)"}, {"method": "rVV10", "program": "VASP 6.6.1", "values": {"formation energy": -0.77}}, {"method": "vdW-DF-cx", "program": "VASP 6.6.1", "values": {"formation energy": -0.929}}, {"method": "vdW-DF3-opt2", "program": "VASP 6.6.1", "values": {"formation energy": -0.893}}, {"method": "BEEF-vdW, with its ensemble's spread", "program": "VASP 6.6.1", "relaxed_again_from": "r²SCAN", "uncertainty_of_the_calculation": {"formation energy": 0.12}, "values": {"formation energy": -0.84}}], "meta-GGAs": [{"method": "LAK", "program": "VASP 6.6.1", "notes": ["Its formation energy is from hcp Y (space group P6_3/mmc, ferromagnetic in LAK, unlike the real metal) and Si (space group Fd-3m)."], "values": {"formation energy": -0.8}}, {"method": "MS2", "program": "VASP 6.6.1", "values": {"formation energy": -0.829}, "notes_on_the_results": {"notes": ["Its formation energy is from hcp Y (space group P6_3/mmc, ferromagnetic in MS2, unlike the real metal) and Si (space group Fd-3m)."]}}, {"method": "revTPSS", "program": "VASP 6.6.1", "notes": ["In our tests this functional took one or more elements, which it isn't run on, to energies that seem too low by over 0.1 eV per atom. A compound could do the same."], "values": {"formation energy": -0.976}}, {"method": "r²SCAN", "program": "our DFT code", "notes": ["Its formation energy is from hcp Y (space group P6_3/mmc, ferromagnetic in r²SCAN, unlike the real metal; the moments lower it by about 40 meV per atom) and Si (space group Fd-3m)."], "values": {"formation energy": -0.9, "cohesive energy": 5.29}, "vCPU_hours": 0.21, "longest_run": "Our DFT code, r²SCAN single point (8 atoms, 210 k-points, spin-polarised, light settings): 20 s on 4 vCPUs (AMD EPYC 9R45)"}, {"method": "r²SCAN", "program": "VASP 6.6.1", "notes": ["Its formation energy is from hcp Y (space group P6_3/mmc, ferromagnetic in r²SCAN, unlike the real metal; the moments lower it by about 40 meV per atom) and Si (space group Fd-3m)."], "values": {"formation energy": -0.9, "cohesive energy": 5.3}}, {"method": "r²SCAN", "program": "ABINIT 10.8.3", "notes": ["Its formation energy is from hcp Y (space group P6_3/mmc, ferromagnetic in r²SCAN, unlike the real metal; the moments lower it by about 40 meV per atom) and Si (space group Fd-3m)."], "values": {"formation energy": -0.9}}, {"method": "r²SCAN+D3", "program": "our DFT code", "notes": ["Its formation energy is from hcp Y (space group P6_3/mmc, ferromagnetic in r²SCAN+D3, unlike the real metal; the moments lower it by about 40 meV per atom) and Si (space group Fd-3m)."], "values": {"formation energy": -0.936}, "vCPU_hours": 0.17, "longest_run": "Our DFT code, r²SCAN+D3 relaxation (4 atoms, 2,496 k-points, 5 steps): 9 s on 16 vCPUs (AMD EPYC)"}, {"method": "r²SCAN+D4", "program": "our DFT code", "notes": ["Its formation energy is from hcp Y (space group P6_3/mmc, ferromagnetic in r²SCAN+D4, unlike the real metal; the moments lower it by about 40 meV per atom) and Si (space group Fd-3m)."], "values": {"formation energy": -0.917}, "vCPU_hours": 0.2, "longest_run": "Our DFT code, r²SCAN+D4 single point (8 atoms, 192 k-points, spin-polarised, light settings): 11 s on 16 vCPUs (Intel Xeon)"}, {"method": "r²SCAN+rVV10", "program": "our DFT code", "values": {"formation energy": -0.925, "cohesive energy": 5.5}, "vCPU_hours": 0.17, "longest_run": "Our DFT code, r²SCAN+rVV10 relaxation (4 atoms, 2,496 k-points, 5 steps): 9 s on 16 vCPUs (AMD EPYC)", "notes_on_the_results": {"notes": ["Its formation energy is from hcp Y (space group P6_3/mmc, ferromagnetic in r²SCAN+rVV10, unlike the real metal; the moments lower it by about 40 meV per atom) and Si (space group Fd-3m)."]}}, {"method": "SCAN", "program": "VASP 6.6.1", "notes": ["Its formation energy is from hcp Y (space group P6_3/mmc, ferromagnetic in SCAN, unlike the real metal) and Si (space group Fd-3m)."], "values": {"formation energy": -0.886}}], "hybrid functionals": [{"method": "B3LYP", "program": "our DFT code", "values": {"formation energy": -0.793}, "vCPU_hours": 0.96, "longest_run": "Our DFT code, B3LYP relaxation (4 atoms, 256 k-points, 5 steps): 2.8 min on 16 vCPUs (Intel Xeon)", "notes_on_the_results": {"notes": ["Its formation energy is from hcp Y (space group P6_3/mmc, antiferromagnetic in the lowest state that our search found in B3LYP, unlike the real metal) and Si (space group Fd-3m)."]}}, {"method": "HSE06", "program": "our DFT code", "notes": ["Its formation energy is from hcp Y (space group P6_3/mmc, ferromagnetic in the lowest state that our search found in HSE06, unlike the real metal; the moments lower it by about 50 meV per atom) and Si (space group Fd-3m)."], "values": {"formation energy": -0.91}, "vCPU_hours": 1.2, "longest_run": "Our DFT code, HSE06 relaxation (4 atoms, 256 k-points, 5 steps): 3.5 min on 16 vCPUs (AMD EPYC)"}, {"method": "HSE06", "program": "VASP 6.6.1", "notes": ["Its formation energy is from hcp Y (space group P6_3/mmc, ferromagnetic in the lowest state that our search found in HSE06, unlike the real metal; the moments lower it by about 50 meV per atom) and Si (space group Fd-3m)."], "values": {"formation energy": -0.907}}, {"method": "HSE06+D3", "program": "our DFT code", "values": {"formation energy": -1.031}, "vCPU_hours": 0.93, "longest_run": "Our DFT code, HSE06+D3 relaxation (4 atoms, 256 k-points, 7 steps): 2.8 min on 16 vCPUs (AMD EPYC)", "notes_on_the_results": {"notes": ["Its formation energy is from hcp Y (space group P6_3/mmc, antiferromagnetic in the lowest state that our search found in HSE06+D3, unlike the real metal) and Si (space group Fd-3m)."]}}, {"method": "HSEsol", "program": "our DFT code", "values": {"formation energy": -0.961}, "vCPU_hours": 2.2, "longest_run": "Our DFT code, HSEsol relaxation (4 atoms, 256 k-points, 7 steps): 7.6 min on 16 vCPUs (AMD EPYC)", "notes_on_the_results": {"notes": ["Its formation energy is from hcp Y (space group P6_3/mmc, ferromagnetic in the lowest state that our search found in HSEsol, unlike the real metal) and Si (space group Fd-3m)."]}}, {"method": "PBE0", "program": "our DFT code", "values": {"formation energy": -0.906}, "vCPU_hours": 1.1, "longest_run": "Our DFT code, PBE0 relaxation (4 atoms, 256 k-points, 5 steps): 3.2 min on 16 vCPUs (AMD EPYC)", "notes_on_the_results": {"notes": ["Its formation energy is from hcp Y (space group P6_3/mmc, ferromagnetic in the lowest state that our search found in PBE0, unlike the real metal) and Si (space group Fd-3m)."]}}, {"method": "r²SCAN0", "program": "our DFT code", "values": {"formation energy": -0.911}, "vCPU_hours": 2.2, "longest_run": "Our DFT code, r²SCAN0 relaxation (4 atoms, 256 k-points, 6 steps): 7.3 min on 16 vCPUs (AMD EPYC)", "notes_on_the_results": {"notes": ["Its formation energy is from hcp Y (space group P6_3/mmc, antiferromagnetic in the lowest state that our search found in r²SCAN0, unlike the real metal) and Si (space group Fd-3m)."]}}, {"method": "r²SCANh", "program": "our DFT code", "values": {"formation energy": -0.907}, "vCPU_hours": 1.2, "longest_run": "Our DFT code, r²SCANh relaxation (4 atoms, 256 k-points, 5 steps): 3.6 min on 16 vCPUs (AMD EPYC)", "notes_on_the_results": {"notes": ["Its formation energy is from hcp Y (space group P6_3/mmc, ferromagnetic in the lowest state that our search found in r²SCANh, unlike the real metal; the moments lower it by about 75 meV per atom) and Si (space group Fd-3m)."]}}], "the RPA": [{"method": "RPA", "program": "VASP 6.6.1", "structure_from": "r²SCAN", "uncertainty_of_the_calculation": {"formation energy": 0.04, "cohesive energy": 0.14}, "notes": ["The RPA's orbitals, r²SCAN's and not PBEsol's, were chosen here partly because they matched measured energies and volumes slightly better, in tests that may have included this crystal."], "values": {"formation energy": -0.89, "cohesive energy": 5.26}}]}, "without_a_value": [{"methods": ["AM05 in VASP"], "why": "Our set-up doesn't run it."}, {"methods": ["vdW-DF2 in VASP"], "why": "It gave no result. The electrons did not reach self-consistency."}, {"methods": ["optB88-vdW in VASP"], "why": "Our set-up doesn't run it."}, {"methods": ["r²SCAN-L in VASP"], "why": "Our set-up doesn't run it."}, {"methods": ["OFR2 in VASP"], "why": "Our set-up doesn't run it."}, {"methods": ["AFQMC on cohesion, on r²SCAN in our DFT code"], "why": "Our set-up doesn't run it: As it's set up here, AFQMC walks closed shells at one k-point, so it takes only an insulator without moments, and this crystal isn't one."}, {"methods": ["diffusion Monte Carlo on cohesion, on r²SCAN in our DFT code"], "why": "Our set-up doesn't run it: As it's set up here, diffusion Monte Carlo takes only an insulator without moments, and this crystal isn't one."}]}